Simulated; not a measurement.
{"title": "On amorphous GaF₃, one Ga atom takes 3 hfac in exchange for the surface's halide", "sort": "ligand exchange", "process": "A model of a step in thermal atomic layer etching. Materials and reagents are varied systematically, so this pair needn't be a known or workable etch.", "surface": "amorphous GaF₃. The reacting atom is one of the top Ga atoms, chosen for its low coordination. It starts with 5 F as neighbours, of which 1 F is terminal.", "notation": "Each energy is that of its equation's right side less the left, so it's negative where energy is released. What isn't in square brackets is a gas. hfac is hexafluoroacetylacetonate.", "series": [{"series": "On fluorides and fluorinated surfaces, a metal atom takes 3 hfac in exchange for the surface's halide", "what_changes": "the surface", "here": "amorphous GaF₃"}, {"series": "On surfaces of GaF₃, a metal atom takes 3 hfac in exchange for the surface's halide", "what_changes": "the face or the site", "here": "amorphous GaF₃"}, {"series": "On amorphous GaF₃, one Ga atom takes 3 of an anionic ligand in exchange for the surface's halide", "what_changes": "the ligand", "here": "hfac"}, {"series": "On amorphous GaF₃, one Ga atom takes one hfac after another", "what_changes": "their number", "here": 3}, {"series": "On fluorides and fluorinated surfaces, a metal atom takes as many hfac as its valence", "what_changes": "the surface", "here": "amorphous GaF₃"}], "method": {"slab": "The slab is the lowest of 16 melts that were quenched within about 25 ps by the learned potential PET-MAD with D3(BJ). Both its sides were relaxed in r²SCAN+rVV10 before its lowest atoms were held. For this record DFT relaxed all but the 37 held atoms of the slab's 96 (Ga₂₄F₇₂), in a periodic cell of 11.80 by 11.80 Å at 90° (1.39 nm²) that is 30 Å high.", "dft": "Plane-wave PAW DFT in our DFT code, with a cutoff of 570 eV (around which the plane waves fade out), the Γ point alone, Gaussian smearing of 0.02 eV and a dipole correction. Each gas is one molecule in a box, at the same cutoff. Structures were converged on r²SCAN+rVV10's own forces, to 0.03 eV/Å unless a doubt says otherwise, by our optimiser, in which a learned potential only chooses the next point. Each energy is then a single point with a search for lower electronic states, magnetic ones included. The values in HSE06-D3(BJ), rev-vdW-DF2, RPBE and ωB97M-V are such single points on r²SCAN+rVV10's structures, and not those methods' own minima or saddles. RPBE has no dispersion term, so can put a state that dispersion binds, as it does a large adsorbed molecule, far too high.", "search": "Each changed surface was searched with the potential PET-MAD-S 1.6, learned from r²SCAN without spin, with D3(BJ) added, in 480 to 672 relaxations from random starts, short hot dynamics, ligands placed anew and hops of anions. Only forms in which every ligand is whole and bonded to the reacting atom, and no other metal atom has moved by over 1.6 Å, were counted. Those counts include a deeper search, from new starts and with more moves of anions, for the surface with 2 hfac on its Ga atom and 2 F fewer, the surface with 3 hfac on its Ga atom and 3 F fewer and the surface without its Ga atom and 3 F. The vacancy was also searched without the limit on moves. Molecules' shapes and spins were searched with the learned potential OrbMol-v2. DFT relaxed the lowest one or few of each, and its own lowest is given. A lower form may exist."}, "known_errors": ["This sort missed our check against the temperatures at which chlorosilanes and TiCl₄ begin to etch fluoride powders, which tests only an order. Over 17 cases, the energy of an atom's whole removal from one flat face in r²SCAN+rVV10 put 28 of 38 like pairs (74%) in the measured order, where the mark was 75% and chance gives 50%. Those cases rest on seven slabs, and no other ligand or sort of surface was tested.", "A search with twice the effort and another seed led DFT to a form of one of the changed surfaces over 0.1 eV lower in 11 of 46 repeated cases (by up to 1.33 eV). Those repeats were made without any deeper search. On halides, slabs with 1.5 to 2.1 times the atoms changed 12 cases' energies by 0.076 eV on average (2.1% of their mean size), and by at most 0.22. VASP, on the same structures and where it found the same total moments, changed 26 cases' energies by 0.035 eV on average (1.3% of their mean size), and by at most 0.18. A finer k-mesh changed 24 cases' energies by 0.007 eV on average (0.2% of their mean size), and by at most 0.08.", "With two or more ligands on the atom, one search alone can miss a far lower form. ", "Molecules and crystals passed our check of the changes between like cases, against measured or tabulated enthalpies, which include the vibrations that these energies lack. r²SCAN+rVV10's mean errors, with their shares of the enthalpies' mean size, were 0.17 eV (5%) for 19 sublimations of halides, 0.10 eV (9%) for 13 gaseous dimers and adducts, 0.31 eV (33%) for 9 gas reactions that each exchange two to four F for Cl (half of it from InF₃ alone) and 0.33 eV (35%) for 4 reactions that form gaseous acetylacetonates. In the first two groups its values mostly lie above the enthalpies. On r²SCAN+rVV10's structures the four shares were 4, 8, 50 and 52% in HSE06-D3(BJ); 11, 10, 39 and 46% in rev-vdW-DF2; 43, 42, 41 and 53% in RPBE; 4, 5, 35 and 24% in ωB97M-V.", "Energies are electronic ones, extrapolated to no smearing, with no zero-point, thermal or entropy terms and no spin–orbit coupling. They hold for this slab and coverage, and the slab's size wasn't varied for this case.", "These are differences between minima. No barrier was calculated, nor any decomposition of the ligands, and each gas is the one written molecule, though some would condense or form larger ones."], "doubts": ["An amorphous surface has many unlike sites, and this is one site of one small model.", "Some of these results are doubtful; see the notes after them."], "values": [{"quantity": "energy to take up the last ligand from its acid", "definition": "[the surface with 2 hfac on its Ga atom and 2 F fewer] + Hhfac → [the surface with 3 hfac on its Ga atom and 3 F fewer] + HF", "eV": {"r²SCAN+rVV10": 0.54, "HSE06-D3(BJ)": 1.07, "rev-vdW-DF2": 0.79, "RPBE": 2.85, "ωB97M-V": 0.46}, "agreement": "The 4 methods with dispersion agree on the sign, and span 0.61 eV, or 113% of r²SCAN+rVV10's value. RPBE, without dispersion, has the same sign as r²SCAN+rVV10."}, {"quantity": "energy for the atom to leave with its ligands", "definition": "[the surface with 3 hfac on its Ga atom and 3 F fewer] → [the surface without its Ga atom and 3 F] + Ga(hfac)₃", "eV": {"r²SCAN+rVV10": 1.77, "HSE06-D3(BJ)": 0.74, "rev-vdW-DF2": 0.76, "RPBE": -3.05, "ωB97M-V": 1.72}, "agreement": "The 4 methods with dispersion agree on the sign, and span 1.03 eV, or 58% of r²SCAN+rVV10's value. RPBE, without dispersion, has the opposite sign to r²SCAN+rVV10."}, {"quantity": "energy for the atom to leave as its plain halide", "definition": "[the starting surface] → [the surface without its Ga atom and 3 F] + GaF₃", "eV": {"r²SCAN+rVV10": 3.1, "HSE06-D3(BJ)": 2.78, "rev-vdW-DF2": 2.46, "RPBE": 1.69, "ωB97M-V": 2.98}, "agreement": "The 4 methods with dispersion agree on the sign, and span 0.64 eV, or 21% of r²SCAN+rVV10's value. RPBE, without dispersion, has the same sign as r²SCAN+rVV10."}, {"quantity": "energy of the whole removal from this site", "definition": "[the starting surface] + 3 Hhfac → [the surface without its Ga atom and 3 F] + Ga(hfac)₃ + 3 HF", "eV": {"r²SCAN+rVV10": 1.5, "HSE06-D3(BJ)": 1.36, "rev-vdW-DF2": 1.26, "RPBE": 1.31, "ωB97M-V": 1.38}, "agreement": "The 4 methods with dispersion agree on the sign, and span 0.24 eV, or 16% of r²SCAN+rVV10's value. RPBE, without dispersion, has the same sign as r²SCAN+rVV10."}, {"quantity": "energy of the vacancy's healing", "definition": "[the surface without its Ga atom and 3 F] → [the surface without its Ga atom and 3 F, with its other metal atoms free to change sites]", "eV": {"HSE06-D3(BJ)": 0.04, "rev-vdW-DF2": -0.03, "RPBE": 0.35}}], "notes": ["In the search for the surface with 3 hfac on its Ga atom and 3 F fewer, the learned potential met a form 1.34 eV below its own lowest, in which a ligand was no longer bonded to the reacting atom, and which DFT didn't calculate. That form was passed over, so the state may be metastable.", "The energies of leaving and removal are to the vacancy at the atom's own site. Adding the energy of healing gives them once its neighbours have moved."], "states": {"about": "All of these are r²SCAN+rVV10's, unless a key names another method. An atom's number is its place in the cell, and a bonded neighbour is any atom within about 1.3 times the sum of the covalent radii. A slab's gap and edges are those of the whole thin slab at its k-points, surface states and underside included, so they aren't the material's own. Where a molecule has no bound empty level, its LUMO is a state of its box. The dipole is the whole cell's, and is positive where its positive end is on top. Numbers differ from state to state. Positions are those of the reacting atom, its ligands and their bonded neighbours, or of the atoms around a vacancy, with the vacuum along +z.", "each": [{"state": "the starting surface", "formula": "Ga₂₄F₇₂", "bonded_neighbours_Å": {"Ga78": "F61 1.71, F7 1.83, F3 1.85, F26 1.97, F21 2.09"}, "bonds_that_tie_it_to_the_surface_Å": {"Ga78": [1.83, 1.85, 1.97, 2.09]}, "bader_charges_e": {"Ga78": 2.18}, "gap_eV": {"r²SCAN+rVV10": 4.3, "HSE06-D3(BJ)": 5.83}, "band_edges_from_the_vacuum_eV": {"r²SCAN+rVV10": {"highest_filled": -9.67, "lowest_empty": -5.37}, "HSE06-D3(BJ)": {"highest_filled": -10.86, "lowest_empty": -5.03}}, "dipole_e_Å": -0.21, "positions_Å": "F3 10.85 13.20 14.42; F7 8.50 12.63 12.60; F21 9.53 10.95 14.22; F26 8.63 14.87 13.99; F61 8.07 12.76 15.72; Ga78 9.02 12.97 14.32"}, {"state": "the surface with 2 hfac on its Ga atom and 2 F fewer", "formula": "Ga₂₄C₁₀H₂O₄F₈₂", "other_starts_relaxed_by_dft_lie_higher_by_eV": [0.0, 0.15, 0.23], "bonded_neighbours_Å": {"Ga76": "O95 1.86, O109 1.92, O121 1.95, F59 1.93, F3 1.95, F7 1.95"}, "bonds_that_tie_it_to_the_surface_Å": {"Ga76": [1.93, 1.95, 1.95]}, "ligands'_bonds_to_metal_atoms_Å": ["hfac: O95–Ga76 1.86, O107–Ga90 1.89", "hfac: O109–Ga76 1.92, O121–Ga76 1.95"], "rise_from_its_starting_place_Å": 0.6, "bader_charges_e": {"Ga76": 2.18, "O95": -1.24, "O107": -1.23, "O109": -1.2, "O121": -1.19, "sum over the ligands": -1.35}, "gap_eV": {"r²SCAN+rVV10": 3.02, "HSE06-D3(BJ)": 3.92}, "dipole_e_Å": 0.38}, {"state": "the surface with 3 hfac on its Ga atom and 3 F fewer", "formula": "Ga₂₄C₁₅H₃O₆F₈₇", "other_starts_relaxed_by_dft_lie_higher_by_eV": [0.08, 0.09], "bonded_neighbours_Å": {"Ga75": "F7 1.87, O120 1.91, O94 1.94, O106 2.00, O134 2.04, O122 2.12"}, "bonds_that_tie_it_to_the_surface_Å": {"Ga75": [1.87]}, "ligands'_bonds_to_metal_atoms_Å": ["hfac: O94–Ga75 1.94, O106–Ga75 2.00", "hfac: O108–Ga89 1.93, O120–Ga75 1.91", "hfac: O122–Ga75 2.12, O122–Ga90 1.99, O134–Ga75 2.04"], "rise_from_its_starting_place_Å": 0.58, "bader_charges_e": {"Ga75": 2.12, "O94": -1.19, "O106": -1.21, "O108": -1.23, "O120": -1.23, "O122": -1.25, "O134": -1.18, "sum over the ligands": -2.03}, "gap_eV": {"r²SCAN+rVV10": 2.5, "HSE06-D3(BJ)": 3.38}, "band_edges_from_the_vacuum_eV": {"r²SCAN+rVV10": {"highest_filled": -7.32, "lowest_empty": -4.82}, "HSE06-D3(BJ)": {"highest_filled": -7.85, "lowest_empty": -4.47}}, "dipole_e_Å": 0.94, "positions_Å": "F7 8.23 12.61 13.07; Ga75 8.35 12.26 14.90; Ga89 7.19 16.04 12.79; Ga90 10.09 9.78 12.96; O94 6.87 13.42 15.36; C95 6.18 13.35 16.41; C96 4.77 13.97 16.26; F97 4.83 15.15 15.67; F98 4.03 13.14 15.51; F99 4.17 14.11 17.45; C100 6.55 12.77 17.62; C101 7.78 12.15 17.76; C102 8.16 11.55 19.12; F103 9.47 11.58 19.31; F104 7.76 10.26 19.14; F105 7.56 12.19 20.13; O106 8.64 11.96 16.85; H107 5.88 12.84 18.47; O108 8.25 15.50 14.31; C109 8.70 15.96 15.39; C110 8.03 17.20 16.03; F111 8.78 17.75 16.98; F112 7.70 18.15 15.16; F113 6.89 16.76 16.62; C114 9.68 15.33 16.16; C115 10.29 14.13 15.85; C116 11.53 13.79 16.71; F117 12.05 12.62 16.37; F118 12.47 14.73 16.59; F119 11.17 13.73 18.01; O120 9.97 13.27 14.96; H121 10.09 15.89 16.99; O122 9.42 10.44 14.72; C123 9.19 9.59 15.71; C124 10.41 9.05 16.47; F125 11.39 9.95 16.47; F126 10.86 7.91 15.96; F127 10.06 8.82 17.75; C128 7.94 9.22 16.09; C129 6.82 9.83 15.47; C130 5.45 9.15 15.53; F131 5.21 8.69 14.30; F132 5.43 8.13 16.39; F133 4.50 10.02 15.88; O134 6.85 10.89 14.81; H135 7.80 8.47 16.85"}, {"state": "Hhfac", "formula": "C₅H₂O₂F₆", "bonded_neighbours_Å": {"H1": "O14 1.01"}, "bader_charges_e": {"H1": 0.65, "O14": -1.16}}, {"state": "HF", "formula": "HF", "bonded_neighbours_Å": {"H1": "F2 0.92"}, "bader_charges_e": {"H1": 0.72, "F2": -0.72}}, {"state": "the surface without its Ga atom and 3 F", "formula": "Ga₂₃F₆₉", "other_starts_relaxed_by_dft_lie_higher_by_eV": [0.23, 0.3, 0.41, 0.44], "bonded_neighbours_Å": {"F7": "Ga89 1.86, Ga78 1.90", "Ga89": "F20 1.72, F7 1.86, F27 1.88, F69 1.89, F19 1.99", "F20": "Ga89 1.72", "Ga85": "F19 1.84, F14 1.89, F2 1.89, F27 1.91, F42 1.91, F36 1.92", "F58": "Ga88 1.86, Ga91 2.01", "Ga88": "F58 1.86, F56 1.89, F51 1.90, F52 1.90, F45 1.91, F43 1.96", "Ga92": "F10 1.86, F34 1.87, F14 1.88, F21 1.88, F68 1.89, F35 1.91", "Ga91": "F3 1.72, F35 1.82, F56 1.90, F9 1.92, F58 2.01"}, "gap_eV": {"r²SCAN+rVV10": 4.92, "HSE06-D3(BJ)": 6.46}, "dipole_e_Å": 0.08, "positions_Å": "F7 -3.28 12.75 12.70; F20 -2.81 10.22 14.37; F58 -3.28 16.38 13.69; Ga85 0.28 12.53 12.82; Ga88 -4.76 16.15 12.58; Ga89 -2.33 11.18 13.03; Ga91 -2.24 17.69 12.59; Ga92 -0.26 15.35 10.89"}, {"state": "Ga(hfac)₃", "formula": "GaC₁₅H₃O₆F₁₈", "bonded_neighbours_Å": {"Ga1": "O30 1.95, O42 1.95, O28 1.95, O2 1.96, O16 1.96, O14 1.96"}, "bader_charges_e": {"Ga1": 2.1, "O2": -1.2, "O14": -1.2, "O16": -1.2, "O28": -1.2, "O30": -1.2, "O42": -1.2}, "homo_lumo_gap_eV": {"r²SCAN+rVV10": 3.34, "HSE06-D3(BJ)": 4.19}, "positions_Å": "Ga1 11.22 10.17 10.18; O2 10.80 8.73 8.92; C3 9.72 8.08 8.89; C4 9.75 6.91 7.90; F5 10.04 7.35 6.67; F6 10.71 6.04 8.26; F7 8.59 6.25 7.85; C8 8.56 8.33 9.62; C9 8.45 9.43 10.46; C10 7.15 9.66 11.24; F11 7.40 9.61 12.55; F12 6.21 8.75 10.96; F13 6.65 10.87 10.95; O14 9.33 10.30 10.70; H15 7.71 7.67 9.50; O16 11.44 8.81 11.58; C17 11.46 9.05 12.82; C18 11.35 7.78 13.67; F19 12.34 6.94 13.37; F20 10.19 7.17 13.42; F21 11.41 8.04 14.98; C22 11.54 10.29 13.44; C23 11.65 11.47 12.70; C24 11.83 12.80 13.44; F25 12.99 13.37 13.07; F26 11.85 12.66 14.77; F27 10.84 13.64 13.12; O28 11.62 11.60 11.45; H29 11.56 10.34 14.52; O30 13.10 9.99 9.71; C31 13.67 10.58 8.75; C32 15.15 10.21 8.62; F33 15.80 10.52 9.75; F34 15.27 8.89 8.41; F35 15.75 10.84 7.60; C36 13.11 11.49 7.85; C37 11.78 11.88 7.95; C38 11.22 12.89 6.94; F39 10.20 12.34 6.27; F40 10.77 13.97 7.58; F41 12.13 13.29 6.05; O42 10.92 11.51 8.79; H43 13.73 11.91 7.07"}, {"state": "GaF₃", "formula": "GaF₃", "bonded_neighbours_Å": {"Ga1": "F4 1.72, F2 1.72, F3 1.72"}, "bader_charges_e": {"Ga1": 2.07, "F4": -0.69}}, {"state": "the surface without its Ga atom and 3 F, with its other metal atoms free to change sites", "formula": "Ga₂₃F₆₉", "other_starts_relaxed_by_dft_lie_higher_by_eV": [0.0, 0.36, 0.37, 0.51], "bonded_neighbours_Å": {"F3": "Ga85 1.89, Ga89 1.92", "F7": "Ga89 1.87, Ga78 1.89", "Ga89": "F20 1.72, F7 1.87, F36 1.90, F3 1.92, F69 1.92", "F20": "Ga89 1.72", "F58": "Ga88 1.88, Ga91 1.97", "Ga88": "F58 1.88, F51 1.88, F56 1.90, F45 1.91, F52 1.92, F43 1.93", "Ga79": "F36 1.85, F32 1.90, F48 1.90, F33 1.91, F19 1.94, F27 2.00", "Ga92": "F34 1.86, F10 1.87, F21 1.87, F14 1.88, F68 1.88, F35 1.92"}, "gap_eV": {"r²SCAN+rVV10": 4.79, "HSE06-D3(BJ)": 6.33}, "dipole_e_Å": 0.28}]}, "notes_on_the_results": {"doubts": ["In the surface with 2 hfac on its Ga atom and 2 F fewer the ligands come within 2.7 Å of their periodic images, so its energy is that of a crowded layer.", "In the surface with 3 hfac on its Ga atom and 3 F fewer the ligands come within 2.7 Å of their periodic images, so its energy is that of a crowded layer."]}, "run_times": ["r²SCAN+rVV10 relaxation in our DFT code, with the learned potential PET-MAD choosing the steps, 19 runs (92 to 135 atoms): 38 to 320 s each on 16 vCPUs (AMD EPYC, Intel Xeon).", "r²SCAN+rVV10 single point in our DFT code, with a search for lower electronic states, 19 runs (92 to 135 atoms): 47 to 200 s each on 16 vCPUs (AMD EPYC, Intel Xeon, Intel Xeon 6975P-C).", "search for low forms with the learned potential PET-MAD and D3(BJ), 10 runs (92 to 135 atoms): 1,120 to 5,409 s each on 16 vCPUs (AMD EPYC, Intel Xeon).", "rev-vdW-DF2 single point in our DFT code, with a search for lower electronic states, 5 runs (92 to 135 atoms): 33 to 91 s each on 16 vCPUs (AMD EPYC, Intel Xeon).", "RPBE single point in our DFT code, with a search for lower electronic states, 5 runs (92 to 135 atoms): 45 to 115 s each on 16 vCPUs (Intel Xeon).", "HSE06-D3(BJ) single point in our DFT code, with a search for lower electronic states, 5 runs (92 to 135 atoms): 14 to 22 s each on one H100.", "ωB97M-V single point in our DFT code, with a search for lower electronic states, 5 runs (92 to 135 atoms): 26 to 45 s each on one H100.", "search for a molecule's low forms with the learned potential OrbMol-v2, 4 runs (2 to 43 atoms): 16 to 526 s each on 8 vCPUs (AMD EPYC).", "r²SCAN+rVV10 relaxation of a molecule in our DFT code, with the learned potential OrbMol-v2 choosing the steps, 4 runs (2 to 43 atoms): 12 to 105 s each on 16 vCPUs (AMD EPYC).", "r²SCAN+rVV10 single point of a molecule in our DFT code, with a search for lower electronic states, 2 runs (15 to 43 atoms): 29 to 116 s each on 16 vCPUs (AMD EPYC).", "rev-vdW-DF2 single point of a molecule in our DFT code, with a search for lower electronic states, 2 runs (15 to 43 atoms): 20 to 94 s each on 16 vCPUs (AMD EPYC).", "RPBE single point of a molecule in our DFT code, with a search for lower electronic states, 2 runs (15 to 43 atoms): 13 to 46 s each on 16 vCPUs (AMD EPYC).", "HSE06-D3(BJ) single point of a molecule in our DFT code, with a search for lower electronic states, 2 runs (15 to 43 atoms): 19 to 22 s each on one H200.", "ωB97M-V single point of a molecule in our DFT code, with a search for lower electronic states, 2 runs (15 to 43 atoms): 22 to 44 s each on one H200.", "r²SCAN+rVV10 single point of a molecule in our DFT code, with a search for lower electronic states, 2 runs (2 to 4 atoms): 29 to 32 s each on 8 vCPUs (AMD EPYC).", "rev-vdW-DF2 single point of a molecule in our DFT code, with a search for lower electronic states, 2 runs (2 to 4 atoms): 18 to 20 s each on 8 vCPUs (AMD EPYC).", "RPBE single point of a molecule in our DFT code, with a search for lower electronic states, 2 runs (2 to 4 atoms): 9 to 10 s each on 8 vCPUs (AMD EPYC).", "HSE06-D3(BJ) single point of a molecule in our DFT code, with a search for lower electronic states, 2 runs (2 to 4 atoms): 19 to 23 s each on 8 vCPUs (AMD EPYC).", "ωB97M-V single point of a molecule in our DFT code, with a search for lower electronic states, 2 runs (2 to 4 atoms): 61 to 66 s each on 8 vCPUs (AMD EPYC)."]}